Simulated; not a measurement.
{"material": "amorphous Si₄₂N₃₁H₂₇ at 2.491 g/cm³", "family": "covalent amorphous films", "design": {"base": "Si", "second": "N", "second_percent": 31, "third": "H", "third_percent": 27, "fourth": null, "fourth_percent": 0, "packing": 98}, "nominal_atomic_percent": {"H": 27.0, "N": 31.0, "Si": 42.0}, "method": "One cell of this glass, which learned potentials quenched from the melt and DFT then relaxed. One cell's values scatter about the glass's. Springs hindered gas molecules from forming while it was hot, and where there is Si they also hinder any O from bonding to C or H. The density is an input. So fast a quench leaves far more dangling bonds than a real film has, and the composition may really crystallise or unmix. VASP then calculated the cells in r²SCAN+rVV10 at one k-point, without spin. A cell counts as relaxed if no force is over 0.15 eV/Å. A learned potential proposes how the ions follow a strain or a field, and directions in which it slides are pinned. That can leave one cell's modulus a fifth too high. The moduli are Voigt's averages, an upper bound. Neighbours are counted within 0.4 Å of the sum of their covalent radii but not across four-membered rings, and their means are over the atoms other than hydrogen. The mean bond length averages each kind of bond's median, and leaves out bonds to hydrogen. The formation energy is from the elements' crystals and molecules, whose runs had their own cutoff and k-meshes, with no correction. The electrons' responses are plain r²SCAN's. The spectrum is of independent electrons on a finer mesh, with the empty bands raised by HSE06's shift. The index is at 633 nm, from ε∞ in a finite field, with that spectrum's dispersion. A defect's absorption can pull a cell's index below √ε∞.", "check_against_measurements": {"summary": "Against measurements on deposited films, at their measured densities, this method's mean error, and its root-mean-square error in a change, were: Young's modulus 15% high and 31% (9 cases, and 4 with no value); index 31% high and 76% (10 cases, and 7 with no value); dielectric constant κ 4% low and 23% (13 cases, and 1 with no value). Over amorphous materials of all sorts, they were 1% high and 2% for 50 bond lengths, and 1% high and 13% for 53 coordination numbers. The index did no better than predicting no change. No formation energy or thermal conductivity was compared.", "properties": {"Young's modulus": {"bar": "missed, with an error in a change of 31%, against a bar of 22% and 143% for predicting no change", "least_change_taken_as_resolved": "37%"}, "dielectric constant κ": {"bar": "missed, with an error in a change of 23%, against a bar of 15% and 40% for predicting no change", "least_change_taken_as_resolved": "27%"}, "mean bond length": {"bar": "missed, with an error in a change of 2.7% among films, against a bar of 2% and 22% for predicting no change", "least_change_taken_as_resolved": "4%"}, "mean coordination number": {"bar": "missed, with an error in a change of 13% (15% among films), against a bar of 10% and 69% for predicting no change", "least_change_taken_as_resolved": "17%"}}, "failed": {"refractive index": "an error in a change of 76%, against a bar of 3.5% and 18% for predicting no change"}}, "atoms_in_the_cell": {"H": 33, "N": 39, "Si": 52}, "density_g_per_cm3": 2.491, "youngs_modulus_gpa": 144.356, "mean_coordination": 3.571, "mean_bond_length_angstrom": 1.865, "formation_energy_ev_per_atom": -0.537, "pressure_gpa": 2.41, "static_dielectric_constant": 8.638, "refractive_index": 2.434, "bulk_modulus_gpa": 92.523, "shear_modulus_gpa": 58.21, "electronic_dielectric_constant": 5.281, "hse06_gap_between_levels_at_gamma_ev": 1.585, "failures": [], "structure_from_the_learned_potential": {"cubic_cell_side_angstrom": 11.079, "positions_angstrom": {"H": [[2.44, 1.149, 9.177], [9.754, 6.911, 6.421], [0.654, 1.779, 9.687], [7.787, 4.778, 3.01], [5.257, 10.625, 8.161], [0.886, 6.516, 2.852], [10.703, 2.54, 1.257], [9.792, 6.026, 3.11], [4.414, 7.583, 2.423], [0.537, 5.728, 7.559], [1.884, 1.527, 0.914], [8.693, 0.75, 7.858], [6.317, 7.161, 3.345], [1.5, 9.819, 0.446], [1.563, 7.826, 1.083], [1.766, 6.594, 4.52], [0.48, 5.001, 3.785], [8.08, 4.241, 5.289], [5.477, 8.832, 11.075], [6.809, 10.438, 7.864], [2.849, 5.984, 3.074], [3.279, 6.646, 7.092], [8.374, 6.814, 4.554], [3.051, 10.244, 5.28], [6.549, 5.247, 4.678], [5.143, 8.871, 4.492], [10.418, 4.061, 5.548], [10.04, 1.091, 9.851], [5.423, 1.496, 7.377], [0.313, 10.863, 7.486], [0.114, 8.268, 10.668], [8.486, 0.514, 3.97], [4.485, 5.524, 5.327]], "N": [[9.853, 6.543, 9.292], [6.347, 3.598, 0.714], [6.862, 6.703, 7.903], [7.703, 2.176, 9.721], [2.464, 3.993, 5.107], [8.739, 8.771, 7.826], [10.209, 1.449, 6.042], [1.813, 6.743, 9.561], [6.732, 2.3, 3.225], [2.572, 0.711, 3.234], [2.345, 8.982, 3.282], [6.125, 6.422, 0.309], [4.376, 1.936, 1.766], [4.675, 2.277, 9.829], [8.969, 3.45, 7.52], [4.27, 10.797, 8.304], [3.33, 5.572, 0.576], [4.727, 4.379, 2.981], [0.773, 3.213, 7.505], [0.354, 5.681, 0.485], [4.871, 10.144, 2.303], [6.314, 0.742, 0.429], [2.1, 1.405, 5.812], [2.209, 3.634, 2.345], [6.278, 3.969, 7.308], [0.405, 10.67, 4.413], [7.39, 1.82, 5.871], [3.512, 3.268, 7.605], [7.574, 4.835, 9.6], [4.941, 2.894, 5.283], [2.082, 3.945, 9.909], [4.781, 5.036, 9.36], [10.232, 3.839, 9.861], [8.761, 5.32, 0.768], [3.753, 10.962, 11.031], [7.82, 8.268, 10.132], [5.142, 0.355, 4.716], [0.391, 8.297, 7.73], [0.318, 2.441, 3.84]], "Si": [[0.973, 9.845, 8.337], [3.696, 8.86, 2.209], [10.1, 8.331, 6.712], [8.621, 0.717, 10.008], [8.805, 9.58, 9.532], [4.15, 4.267, 4.65], [1.438, 10.49, 3.001], [2.683, 1.988, 2.055], [7.892, 0.147, 1.051], [2.211, 2.986, 6.534], [3.71, 7.885, 6.377], [4.831, 0.364, 1.188], [3.798, 0.773, 9.575], [3.317, 4.944, 2.161], [10.962, 9.722, 10.436], [0.402, 6.804, 8.55], [6.235, 2.248, 10.659], [5.588, 3.091, 2.194], [6.152, 7.665, 6.527], [9.147, 4.882, 2.428], [8.281, 7.231, 8.816], [10.383, 3.086, 6.644], [6.707, 8.081, 0.366], [3.239, 9.457, 7.978], [0.666, 3.17, 9.253], [7.499, 9.651, 6.799], [8.656, 3.518, 9.184], [1.955, 8.044, 4.702], [1.862, 5.462, 10.727], [6.28, 5.172, 8.489], [10.158, 2.751, 2.623], [10.017, 5.382, 10.646], [5.732, 10.042, 3.782], [2.934, 9.445, 0.18], [9.934, 8.684, 2.462], [7.66, 3.442, 6.431], [4.577, 6.223, 10.63], [6.094, 1.771, 4.719], [3.315, 0.52, 4.812], [3.214, 7.84, 9.658], [0.495, 1.164, 5.021], [8.643, 0.727, 6.356], [1.334, 3.824, 3.819], [8.261, 1.494, 2.845], [7.615, 9.2, 2.256], [10.847, 9.084, 4.67], [6.905, 6.655, 4.596], [3.706, 3.656, 9.268], [7.164, 5.034, 0.202], [0.395, 7.073, 1.596], [10.723, 10.684, 1.504], [5.036, 2.832, 6.993]]}}, "structure_relaxed_by_dft": {"cubic_cell_side_angstrom": 11.079, "positions_angstrom": {"H": [[2.407, 1.157, 9.174], [9.796, 6.898, 6.411], [0.649, 1.751, 9.732], [7.786, 4.791, 3.023], [5.251, 10.648, 8.16], [0.88, 6.51, 2.864], [10.719, 2.582, 1.253], [9.797, 6.038, 3.088], [4.394, 7.577, 2.491], [0.544, 5.746, 7.54], [1.868, 1.545, 0.889], [8.642, 0.7, 7.855], [6.4, 7.151, 3.287], [1.545, 9.79, 0.503], [1.57, 7.805, 1.079], [1.796, 6.569, 4.494], [0.481, 5.015, 3.816], [8.105, 4.283, 5.276], [5.478, 8.861, 11.039], [6.795, 10.432, 7.911], [2.827, 5.995, 3.083], [3.295, 6.65, 7.076], [8.399, 6.789, 4.596], [3.094, 10.237, 5.309], [6.562, 5.234, 4.66], [5.234, 8.84, 4.47], [10.428, 4.081, 5.56], [10.009, 1.092, 9.772], [5.456, 1.478, 7.408], [0.32, 10.896, 7.562], [0.076, 8.296, 10.716], [8.465, 0.521, 3.938], [4.515, 5.502, 5.359]], "N": [[9.855, 6.541, 9.302], [6.333, 3.604, 0.699], [6.856, 6.714, 7.879], [7.681, 2.177, 9.708], [2.468, 3.982, 5.116], [8.76, 8.777, 7.822], [10.194, 1.443, 6.051], [1.81, 6.733, 9.582], [6.727, 2.312, 3.214], [2.566, 0.714, 3.221], [2.341, 9.008, 3.288], [6.121, 6.431, 0.29], [4.371, 1.938, 1.759], [4.655, 2.277, 9.831], [8.961, 3.446, 7.516], [4.258, 10.801, 8.305], [3.337, 5.548, 0.575], [4.718, 4.375, 2.991], [0.774, 3.186, 7.516], [0.348, 5.665, 0.498], [4.864, 10.137, 2.28], [6.306, 0.742, 0.417], [2.101, 1.404, 5.801], [2.206, 3.632, 2.358], [6.273, 3.977, 7.278], [0.414, 10.654, 4.436], [7.394, 1.845, 5.855], [3.521, 3.257, 7.602], [7.567, 4.845, 9.582], [4.92, 2.856, 5.285], [2.073, 3.939, 9.9], [4.775, 5.037, 9.344], [10.222, 3.835, 9.85], [8.755, 5.295, 0.771], [3.73, 10.96, 11.033], [7.825, 8.278, 10.118], [5.186, 0.325, 4.688], [0.398, 8.313, 7.761], [0.309, 2.445, 3.862]], "Si": [[0.978, 9.856, 8.4], [3.686, 8.848, 2.217], [10.125, 8.322, 6.721], [8.597, 0.716, 9.987], [8.822, 9.593, 9.535], [4.152, 4.257, 4.668], [1.412, 10.504, 2.988], [2.677, 1.987, 2.036], [7.909, 0.184, 1.036], [2.214, 2.975, 6.54], [3.692, 7.911, 6.359], [4.826, 0.364, 1.17], [3.771, 0.773, 9.577], [3.309, 4.949, 2.172], [10.966, 9.758, 10.497], [0.409, 6.804, 8.556], [6.215, 2.247, 10.654], [5.578, 3.095, 2.186], [6.148, 7.684, 6.495], [9.151, 4.874, 2.441], [8.283, 7.224, 8.816], [10.384, 3.089, 6.65], [6.698, 8.093, 0.338], [3.246, 9.433, 8.004], [0.657, 3.14, 9.268], [7.492, 9.668, 6.83], [8.643, 3.512, 9.18], [1.959, 8.022, 4.678], [1.857, 5.444, 10.741], [6.271, 5.18, 8.466], [10.168, 2.738, 2.623], [10.012, 5.375, 10.65], [5.761, 10.025, 3.73], [2.939, 9.428, 0.194], [9.942, 8.71, 2.452], [7.665, 3.468, 6.409], [4.57, 6.218, 10.617], [6.1, 1.764, 4.702], [3.326, 0.509, 4.803], [3.2, 7.835, 9.683], [0.488, 1.15, 5.032], [8.624, 0.746, 6.363], [1.332, 3.831, 3.831], [8.259, 1.509, 2.82], [7.628, 9.218, 2.208], [10.851, 9.069, 4.671], [6.925, 6.644, 4.573], [3.697, 3.657, 9.263], [7.158, 5.036, 0.192], [0.397, 7.07, 1.604], [10.67, 10.77, 1.537], [5.046, 2.803, 7.001]]}}, "run_times": ["melt and quenches on learned NEPs in LAMMPS, and an anneal on PET-MAD-S 1.6, 6 runs (121 to 124 atoms): 4,716 to 7,379 s each on 4 vCPUs (AMD EPYC, Intel Xeon).", "r²SCAN+rVV10 relaxation in VASP, 6 runs (121 to 124 atoms): 404 to 2,186 s each on 16 vCPUs (AMD EPYC, Intel Xeon).", "r²SCAN response to a field in VASP, 4 runs (121 to 124 atoms): 676 to 1,806 s each on 16 vCPUs (AMD EPYC, Intel Xeon).", "r²SCAN+rVV10 force constants in VASP, 4 runs (121 to 124 atoms): 605 to 809 s each on 16 vCPUs (AMD EPYC, Intel Xeon).", "r²SCAN+rVV10 elastic constants in VASP, 6 runs (121 to 124 atoms): 764 to 1,404 s each on 16 vCPUs (AMD EPYC, Intel Xeon).", "HSE06 levels in VASP, 4 runs (121 to 124 atoms): 93 to 144 s each on 16 vCPUs (AMD EPYC, Intel Xeon).", "r²SCAN optical spectrum in VASP, 4 runs (121 to 124 atoms): 407 to 695 s each on 16 vCPUs (AMD EPYC)."]}